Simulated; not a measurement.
{"property": "formation energy and charge levels of a defect in a 2D semiconductor or insulator", "host": "monolayer MoSe₂ (2H)", "formula": "MoSe2", "defect": "an adatom of Zn", "symbol": "Zn_ad", "series": ["Adatoms on monolayer MoSe₂, with what is put in changing", "Monolayers with Zn as an adatom, with the host changing"], "method": "Plane-wave PAW DFT in our DFT code, on a free-standing monolayer that repeats only in its plane, with no symmetry and no vibrations. r²SCAN+rVV10 made 88 rough relaxations in a cell of 48 sites at one k-point, from different sites, remade bonds, random moves and net spins, and from the lowest neutral shapes among 120 relaxations in a learned potential. The search had no starts from the learned potential PET-MAD. In 3,051 other cases its starts gave a neutral form over 0.1 eV (4% of a typical gap) below the other first starts' in 1.0%, and such a form of another defect in 2.4%. That test covered only neutral states. r²SCAN+rVV10 relaxed the lowest few at each charge in the main cell of 108 sites at Γ, and HSE06, which has no dispersion here, relaxed the lowest few of those, and each charge's shape at the next. r²SCAN+rVV10 also tried HSE06's lowest. rev-vdW-DF2 relaxed only r²SCAN+rVV10's lowest, or failing that HSE06's. Each of these three functionals has its own lattice, which is held. Forces were brought under 0.025 eV/Å. The charges from −2 to +2 were tried. The screened hybrid is a single point on HSE06's structure. It is r²SCAN with a share of exact exchange that follows the sheet's calculated screening, from 6% at short range to 100% at long range. Spin–orbit coupling is only in the values that name it, which are single points with any moment along the normal. Each listed charge's lowest state in the main cell was tested by our DFT code's search for lower electronic states. A charged cell is corrected to a lone defect by our own form of the dielectric-slab correction (after Komsa and others, Phys. Rev. X 4, 031044), with r²SCAN+rVV10's static polarisabilities and the far atoms' potentials.", "lab_check_and_known_error": "This kind missed its lab check for levels, sites and ionisation energies, and passed it for the type of doping. The levels were measured by tunnelling in Mo and W dichalcogenides on substrates, while these sheets are free, and are themselves uncertain by 0.1 to 0.35 eV. With spin–orbit shifts added, HSE06's one-electron levels missed 21 measured depths by 0.30 eV on average (14% of the gap, against a mark of 10%), mostly by being shallower, and ordered 87% of clearly different pairs rightly. Its charge transition levels missed 12 by 0.29 eV (15%), the screened hybrid's by 0.27 (14%), and both ordered only 55% rightly. HSE06 had the measured type of doping in 24 of 26 cases, and the site, shape or spin in 10 of 14, some of them measured on thicker crystals, and two hosts' ionisation energies missed by 3% on average. Before doubtful measurements were set aside those were 25 of 29, 10 of 15 and, for three hosts, 6%. No formation energy was checked against a measurement. In r²SCAN+rVV10, and mostly in Mo and W dichalcogenides, a cell about twice as large moved formation energies and levels by 0.02 eV on average (under 1% of the mean energy or gap), though a shallow carrier's can move by 0.2. In that functional VASP repeated 49 formation energies to 0.02 eV on average (0.7% of their mean size), and 99 levels to under 0.01 eV (0.3% of the gap). In 59 cases from across this kind, a search with three times the starts found an HSE06 state that was over 0.1 eV lower (4% of a typical gap) at 10 of 195 charges, by up to 0.85 eV, though at none in a Mo or W dichalcogenide.", "definitions": "A defect counts as named while its guests stay near their sites and no other atom leaves its own by most of a bond. Other defects of the same atoms, such as swaps, weren't searched in full. Charge transition levels are thermodynamic, between the lowest shapes and spins found at each charge, and include the weakly screened energy of charging a sheet in vacuum. Of the band gaps, only the screened hybrid's and G₀W₀'s have that energy too, so a level just beyond another method's edge (a negative depth) can be inside a free sheet's gap. The screened hybrid's depths can be a few tenths of an eV too large, as its gap is mostly wider than G₀W₀'s and lacks spin–orbit coupling. A substrate or a dielectric would narrow the gap, and make donors and acceptors shallower. A carrier spreads over the cell if its mean weight on the outer half of the atoms is over 60% of that on all. A charge that is only such a carrier isn't counted, and a method that doesn't hold a charge has no value for its levels. A defect that is positive at mid-gap acts as a donor, and one that is negative as an acceptor, while a neutral one may still be a deep trap. There two charges are given where a level lies within 0.1 eV, and a neutral defect's spread carrier counts as given up. The screening length is 2π times the in-plane polarisability. One-electron levels are Kohn–Sham eigenvalues above that method's valence band, aligned by the far atoms with no charge correction. They're among the ten bands on either side of the last filled one, less those that spread over the cell. Without spin or spin–orbit coupling each holds two electrons. HSE06's solid reservoirs have r²SCAN+rVV10's cells, which are scaled to its own minimum unless they hold layers, chains or molecules. In a limit that is rich in one of the host's elements, the monolayer sets the other's, and no further compound is considered. A method in which the monolayer is unstable against its elements has no such limits. Heights count from the bent sheet, and nearest atoms are in Å from the defect's middle, with z along the normal. Moments are Hirshfeld's. A small v is a vacancy.", "notes": ["Zn_ad(0) is counted, in r²SCAN+rVV10 and the runs that start from it, with another shape. There: One Zn lies 2.72 Å beyond the sheet's outer plane of atoms, in line with a site of Mo along the normal, with 3 Se at 3.32 Å. No covalent bond's length joins the Zn to the sheet.", "In HSE06 the level to the charge +2 lies well inside the valence band, and isn't listed.", "At the charge -1, r²SCAN+rVV10 didn't hold a further electron at the defect.", "At the charge -2, r²SCAN+rVV10 didn't hold a further electron at the defect."], "host_values": {"lattice_constants_Å": {"HSE06": [3.281], "r²SCAN+rVV10": [3.304], "rev-vdW-DF2": [3.304]}, "bonds_in_HSE06_Å": {"Mo–Se": [2.51]}, "band_gap_eV": {"HSE06": 1.98, "screened hybrid": 2.44, "r²SCAN+rVV10": 1.57, "rev-vdW-DF2": 1.49, "r²SCAN+rVV10 with spin–orbit coupling": 1.46, "G₀W₀ from r²SCAN, on HSE06's structure": 2.18}, "valence_band_from_the_vacuum_eV": {"HSE06": -5.72, "screened hybrid": -5.99, "r²SCAN+rVV10": -5.58, "rev-vdW-DF2": -5.53, "r²SCAN+rVV10 with spin–orbit coupling": -5.48}, "static_screening_length_in_r²SCAN+rVV10_Å": 49.5, "carriers_trapped_by_the_perfect_sheet": {"about": "In the same cells and methods, the sheet with no defect was searched for a pair of holes or of electrons that traps itself, from joined atoms and broken bonds, and in HSE06 for a single carrier, from a few distortions. A positive depth means that they are lower trapped than in the band, and a negative one that the state is metastable. No barrier to trapping was calculated, and none of this was checked against a measurement.", "states": [{"carriers": "an electron", "structure_in_HSE06": "No bond is made or broken. The largest moment is 0.53 μB, on Mo.", "transition": "(0/-1)", "below_the_conduction_band_eV": {"HSE06": -0.29, "screened hybrid": -0.07}}]}, "formation_energy_eV_per_formula_unit": {"HSE06": -2.31, "r²SCAN+rVV10": -2.05, "rev-vdW-DF2": -1.85}}, "formation_energy_when_neutral_eV": {"caution": "Some of these results are doubtful; see the notes after them.", "from hcp Zn": {"HSE06": 1.15, "r²SCAN+rVV10": 1.48, "rev-vdW-DF2": 0.94}, "notes_on_the_results": {"caution": ["At the charge 0, r²SCAN+rVV10 has another shape or spin than HSE06, and rev-vdW-DF2 starts from that."]}}, "energy_released_as_the_free_neutral_atom_joins_the_sheet_eV": {"HSE06": 0.04, "r²SCAN+rVV10": 0.2, "rev-vdW-DF2": 0.16}, "charge_with_the_Fermi_level_at_mid_gap": {"HSE06": "0", "screened hybrid": "0", "r²SCAN+rVV10": "0", "rev-vdW-DF2": "0"}, "charges_stable_within_the_gap": {"HSE06": [0], "screened hybrid": [1, 0]}, "charge_transition_levels": [{"transition": "(+1/0)", "caution": "Some of these results are doubtful; see the notes after them.", "from_the_vacuum_eV": {"HSE06": -5.77, "screened hybrid": -5.65, "r²SCAN+rVV10": -5.59, "rev-vdW-DF2": -5.98, "r²SCAN+rVV10 with spin–orbit coupling": -5.59}, "above_the_valence_band_eV": {"HSE06": -0.05, "screened hybrid": 0.33, "r²SCAN+rVV10": -0.01, "rev-vdW-DF2": -0.44, "r²SCAN+rVV10 with spin–orbit coupling": -0.11}, "below_the_conduction_band_eV": {"HSE06": 2.02, "screened hybrid": 2.1, "r²SCAN+rVV10": 1.58, "rev-vdW-DF2": 1.94, "r²SCAN+rVV10 with spin–orbit coupling": 1.57}, "notes_on_the_results": {"caution": ["At the charge 0, r²SCAN+rVV10 has another shape or spin than HSE06, and rev-vdW-DF2 starts from that."]}}], "agreement_of_the_methods": "HSE06, r²SCAN+rVV10 and rev-vdW-DF2 agree on the sign of the formation energy from the elements, and span 0.54 eV, or 36% of the largest. HSE06, screened hybrid, r²SCAN+rVV10 and rev-vdW-DF2 agree on its charge at mid-gap. From the vacuum, the 4 functionals' (+1/0) levels span 0.39 eV, or 20% of HSE06's gap.", "states": [{"charge": 1, "method": "HSE06", "net_spin_μB": 1, "structure": "One Zn lies 1.83 Å beyond the sheet's outer plane of atoms, in line with a site of Mo along the normal, with 3 Se at 2.66 Å.", "largest_moments_μB": ["Zn 0.59", "Mo -0.06"], "Bader_charges_e": ["Zn +0.58"], "one_electron_levels_in_the_gap_eV": {"HSE06": ["0.84: down, empty, 45% on Zn, 28% on Mo, 28% on Se"], "r²SCAN+rVV10 with spin–orbit coupling": ["0.55: empty"]}, "charge_correction_eV": 0.8, "nearest_atoms": ["Zn 0.00 0.00 3.50", "Se 0.00 1.92 1.67", "Se 1.66 -0.97 1.67", "Se -1.66 -0.96 1.67", "Mo 0.00 0.00 0.03"], "next_states_found": [{"higher_by_eV": {"HSE06": 0.04}, "net_spin_μB": 1, "structure": "One Zn lies 1.93 Å beyond the sheet's outer plane of atoms, in a hollow, with 3 Se at 2.72 Å."}]}, {"charge": 0, "method": "HSE06", "net_spin_μB": 0, "structure": "One Zn lies 3.38 Å beyond the sheet's outer plane of atoms, in line with a site of Mo along the normal, with 3 Se at 3.86 and 3.88 (×2) Å. No covalent bond's length joins the Zn to the sheet.", "Bader_charges_e": ["Zn +0.03"], "one_electron_levels_in_the_gap_eV": {"HSE06": [], "r²SCAN+rVV10 with spin–orbit coupling": []}, "nearest_atoms": ["Zn 0.00 0.00 5.04", "Se -1.62 -0.93 1.66", "Se 1.67 -0.93 1.66", "Se 0.02 1.92 1.66", "Mo 0.02 0.02 0.01", "Se 0.02 -3.77 1.65", "Se -3.26 1.91 1.65", "Se 3.31 1.91 1.65"]}], "lowest_neutral_shapes_of_the_search": [{"method": "r²SCAN+rVV10, roughly, in the small cell", "above_the_lowest_eV": 0.0, "net_spin_μB": 0, "structure": "One Zn lies 2.77 Å beyond the sheet's outer plane of atoms, in line with a site of Mo along the normal, with 3 Se at 3.36 Å. No covalent bond's length joins the Zn to the sheet."}, {"method": "r²SCAN+rVV10, roughly, in the small cell", "above_the_lowest_eV": 0.02, "net_spin_μB": 0, "structure": "One Zn lies 2.84 Å beyond the sheet's outer plane of atoms, in a hollow, with 3 Se at 3.43 Å. No covalent bond's length joins the Zn to the sheet."}], "run_times": ["r²SCAN+rVV10 single point in our DFT code (48 atoms): 16 s on 4 vCPUs (AMD EPYC).", "r²SCAN+rVV10 rough relaxations of the search, up to eight in turn, in our DFT code, 17 runs (49 atoms): 50 to 4,982 s each on 4 vCPUs (AMD EPYC 9755).", "relaxations with a learned potential, and not DFT (49 atoms): 2 s on one shared H100.", "r²SCAN+rVV10 single point in our DFT code, 5 runs (108 to 109 atoms): 37 to 191 s each on 16 vCPUs (AMD EPYC, AMD EPYC 9755).", "r²SCAN+rVV10 relaxation in our DFT code, 10 runs (109 atoms): 112 to 381 s each on 16 vCPUs (AMD EPYC 9755, Intel Xeon 6975P-C).", "HSE06 single point in our DFT code (108 atoms): 18 s on one H200.", "HSE06 relaxation in our DFT code, 10 runs (109 atoms): 14 to 38 s each on one H100.", "HSE06 search for a lower electronic state in our DFT code, 4 runs (109 atoms): 39 to 60 s each on one H100.", "r²SCAN+rVV10 search for a lower electronic state in our DFT code, 6 runs (109 atoms): 381 to 774 s each on 16 vCPUs (AMD EPYC 9755).", "screened hybrid single point in our DFT code (108 atoms): 23 s on one H200.", "screened hybrid single point with a search for a lower electronic state in our DFT code, 3 runs (109 atoms): 43 to 90 s each on one H100.", "rev-vdW-DF2 single point in our DFT code (108 atoms): 30 s on 16 vCPUs (AMD EPYC).", "rev-vdW-DF2 relaxation with a search for a lower electronic state in our DFT code, 3 runs (109 atoms): 137 to 371 s each on 16 vCPUs (AMD EPYC 9755).", "r²SCAN+rVV10 spin–orbit single point in our DFT code (108 atoms): 14 s on one H200.", "r²SCAN+rVV10 spin–orbit single point with a search for a lower electronic state in our DFT code, 3 runs (109 atoms): 22 to 35 s each on one H100."]}